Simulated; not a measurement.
{"formula": "Li2Pb2CuB4O10", "space_group": "C2/c", "property": "effective masses", "method": {"name": "r²SCAN without spin–orbit coupling or phonons, as the bare bands' conductivity masses, averaged over each edge's carriers at 300 K", "program": "The DFT code and BoltzTraP2 26.3.1", "known_error": "We have no test on magnets or on bands as narrow as its electrons' and holes', whose masses depend strongly on the functional, and whose real carriers often hop as small polarons."}, "notes": ["A carrier's mass is the harmonic mean over directions.", "The distance to the next band is the least at one k-point, among the states within 0.1 eV of the edge.", "Spin–orbit coupling on its heavy atoms can change the masses markedly.", "The moments are held in their order, which a real crystal may have lost at 300 K. Another order, even of nearly the same energy, can halve or double a heavy mass.", "Values are capped at 50 mₑ. A heavier mass is only rough, and the interpolation's noise can make it far too light.", "Coordinates of k are in the reciprocal axes of the conventional cell.", "The remaining notes are on the crystal's structure and ground state.", "r²SCAN binds monovalent Cu in oxides too weakly against divalent Cu and the metal, by about 0.1 eV for each Cu atom in our test against measurement. So it makes Cu₂O unstable against CuO and Cu, though the real one is stable.", "r²SCAN can choose the wrong magnetic order, or give one to a crystal that really has none."], "caution": "Some of these results are doubtful; see the notes after them.", "structure": {"cell": {"a": 16.764, "b": 4.816, "c": 13.904, "beta": 125.17}, "sites": [["Li", "8f", 0.1845, 0.1858, 0.1336], ["Pb", "8f", 0.0321, 0.1783, 0.6397], ["Cu", "4c", 0.25, 0.25, 0], ["B", "8f", 0.1256, 0.2918, 0.4795], ["B", "8f", 0.1514, 0.3166, 0.3179], ["O", "8f", 0.0833, 0.1208, 0.518], ["O", "8f", 0.1165, 0.1899, 0.3786], ["O", "8f", 0.1262, 0.1977, 0.2154], ["O", "8f", 0.1678, 0.4649, 0.03], ["O", "8f", 0.2027, 0.4429, 0.8549]], "relaxed_in": "r²SCAN", "starting_structure": "a calculated one from the Materials Project"}, "values": {"electron_mass_mₑ": "over 50", "electron_masses_by_direction_mₑ": {"along b": "over 50", "at 8° from the normal to the ab plane": "over 50", "at 8° from a": "over 50"}, "electron_density_of_states_mass_mₑ": 20, "effective_density_of_conduction_states_at_300_K_per_cm3": 2.2e+21, "conduction_bottom_at": "zone-boundary point k = (0.5, 0.5, 0)", "distance_to_the_next_conduction_band_of_its_spin_eV": 1.14, "hole_mass_mₑ": 36, "hole_masses_by_direction_mₑ": {"along b": 27, "at 17° from [101]": 36, "at 4° from [10−1]": "over 50"}, "hole_density_of_states_mass_mₑ": 15, "effective_density_of_valence_states_at_300_K_per_cm3": 1.4e+21, "valence_top_at": "near k = (0.49, 0.11, 0.12)", "distance_to_the_next_valence_band_of_its_spin_eV": 0.63}, "ground_state": {"method": "r²SCAN", "program": "dft", "energy_above_hull_meV_per_atom": 8, "magnetic_order": "antiferromagnetic", "kind_of_order_is_decided_in_this_method": false}, "notes_on_the_results": {"notes": ["Electrons, whose edge lies at the zone-boundary point k = (0.5, 0.5, 0): 84 mₑ along b, 490 at 8° from the normal to the ab plane and 1000 at 8° from a, with a harmonic mean of 200. Their density-of-states mass, with all bands and valleys, is 19.8 mₑ. At the edge's own wavevector, the next band of its spin lies 1.16 eV higher. Among the states within 0.1 eV of the edge, that vertical distance falls to about 1.14 eV.", "Holes, whose edge lies at a point near k = (0.49, 0.11, 0.12): 27.2 mₑ along b, 36.2 at 17° from [101] and 56 at 4° from [10−1], with a harmonic mean of 36.5. Their density-of-states mass, with all bands and valleys, is 14.7 mₑ. At the edge's own wavevector, the next band of its spin lies 0.80 eV lower. Among the states within 0.1 eV of the edge, that vertical distance falls to about 0.63 eV.", "HSE06 puts the conduction bottom at zone-boundary point k = (0.5, 0.5, −0.5), so the electrons' masses may differ from these.", "The gap of these bands, 1.96 eV, is well under HSE06's, 4.20, but HSE06 can overstate the gaps of such compounds, so either may be the nearer.", "The remaining notes are on the crystal's structure and ground state.", "The magnetic order is undecided, since the lowest states are too close to rank with confidence.", "The gap depends on the order: in r²SCAN and on the same k-points, another state, with a net moment of 1.0 μB per formula unit, has a gap that is 0.12 eV narrower.", "Without a U, the gap in r²SCAN of a compound with moments on an open d shell can be several times too narrow."]}, "run_times": {"this_property": ["r²SCAN single point with band energies, 5 runs (38 atoms, 108 k-points, spin-polarised): from 58 s (bands at 55 k-points) to 2.2 min (bands at 320 k-points) on 16 vCPUs (AMD EPYC), summing to 7.9 min.", "BoltzTraP2, band interpolation and Boltzmann transport (38 atoms, 4 bands, 144 irreducible k-points): 3 s on 4 vCPUs (AMD EPYC).", "Together these used 2.1 vCPU-hours."]}}